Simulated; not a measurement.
{"formula": "Y(SeO4)F", "space_group": "C2/m", "property": "lattice thermal conductivity", "of": {"temperature_K": 600}, "method": {"name": "the phonons' Boltzmann equation with three-phonon, four-phonon and isotope scattering, and wave-like tunnelling between branches, on forces from r²SCAN", "program": "The DFT code, phono3py 4.13 and FourPhonon 1.3, with our own scripts for the force constants", "known_error": "In our tests near 300 K, some in PBEsol, crystals that were too anharmonic for this method or had imaginary modes came out at 0.3 to 4 times the measured value."}, "notes": ["The crystal is taken as perfectly ordered, and any mixing of its elements on one kind of site, as in a solid solution, would usually lower the conductivity, and greatly if their masses differ widely.", "An element's sites are numbered in the order in which the structure lists them.", "Wavevectors q are in the reciprocal axes of the conventional cell.", "The remaining notes are on the crystal's structure and ground state.", "The gap in r²SCAN is typically 20 to 30% too narrow, by our tests."], "caution": "Some of these results are doubtful; see the notes after them.", "structure": {"cell": {"a": 9.065, "b": 7.114, "c": 6.657, "beta": 106.1}, "sites": [["Y", "4i", 0.2053, 0, 0.1199], ["Se", "4i", 0.35, 0, 0.7188], ["O", "4i", 0.2392, 0, 0.4824], ["O", "4i", 0.469, 0, 0.2686], ["O", "8j", 0.1922, 0.3228, 0.1438], ["F", "4i", 0.0226, 0, 0.8258]], "relaxed_in": "r²SCAN", "starting_structure": "a calculated one from the Alexandria database"}, "values": {"conductivity_W_per_m_K": null}, "ground_state": {"method": "r²SCAN", "program": "dft", "energy_above_hull_meV_per_atom": 0, "magnetic_order": "none"}, "notes_on_the_results": {"notes": ["The conductivity isn't settled, since the calculation gives its phonons a mean width of 12.2% of their frequencies, which is too wide for the method, whose limit is 8%. That width may be the method's error, since the crystal has stiff bonds, with phonons up to 1017 cm⁻¹, and where such bonds swing, as in a molecular ion, this method can overstate four-phonon scattering. Without four-phonon scattering, whose calculated rates are unsure once they are so high, the mean width would be 4.6%. The fitted force constants give no imaginary phonon.", "The solution itself came to 1.15 W/(m K), as a mean over directions. That and the figures below may be far off, and count as no values. In our tests, crystals that were too anharmonic mostly came out at 0.4 to 0.9 times their measured conductivities, but CuI at 4 times. The force constants were fitted to the forces in 100 randomly displaced supercells, with Born charges found by perturbation theory with r²SCAN.", "By direction, the solution came to 1.26 W/(m K) along a, 0.94 along b and 1.21 along c, and its principal values are 0.94, 1.18 and 1.33. The lowest lies along b.", "The heat capacity is 2.56 MJ/(m³ K). In displacements as large as classical thermal motion's, the cubic forces are 21% of the harmonic ones. The strongest bonds set that figure, which says little of a loosely held atom. Over all the modes, most of which carry little heat, the phonons' widths are on average 12.2% of their frequencies, and would be 4.6% without four-phonon scattering. Four-phonon collisions make 48% of the scattering of those that carry the heat.", "Half of the heat is carried by phonons below 64 cm⁻¹, and nine tenths below 409, in a spectrum that reaches 1017 and whose widest gap runs from 524 to 797. Half is carried by free paths of over 2.4 nm, in modes that hold 1.2% of the heat capacity. Half is carried by phonons that are faster than 2.7 km/s, and half by those that live longer than 0.75 ps. These medians follow whichever modes still carry the heat, so more scattering can raise them.", "By frequency, in steps of 100 cm⁻¹ from zero, the shares of the heat are 65, 18, 4, 3, 3, 1, 0, 0 and 5%, with 2% above 900. By branch, counted from the lowest at each wavevector, the first 6 carry 21, 26, 9, 6, 4 and 2%, and the other 36 together 32%.", "These are the 8 modes with the largest shares of the heat on this mesh of 630 wavevectors, each with its number of equivalent wavevectors, its frequency, speed and lifetime, and their joint share: branch 2 at q = (0, 0, 1/9), ×2, 18 cm⁻¹, 3.1 km/s, 24 ps, 3.4%; branch 2 at q = (0, 1/7, 1/9), ×4, 34 cm⁻¹, 4.6 km/s, 4.8 ps, 3.0%; branch 3 at q = (0, 0, 1/9), ×2, 35 cm⁻¹, 6.0 km/s, 5.2 ps, 2.8%; branch 2 at q = (1/5, 0, 0), ×2, 25 cm⁻¹, 3.2 km/s, 13 ps, 2.7%; branch 2 at q = (1/5, 0, −1/9), ×2, 27 cm⁻¹, 3.3 km/s, 9.2 ps, 1.9%; branch 1 at q = (0, 1/7, 1/9), ×4, 22 cm⁻¹, 2.7 km/s, 7.2 ps, 1.6%; branch 2 at q = (1/5, 1/7, 0), ×4, 41 cm⁻¹, 3.9 km/s, 2.8 ps, 1.4%; branch 2 at q = (0, 2/7, 1/9), ×4, 41 cm⁻¹, 4.4 km/s, 2.8 ps, 1.3%. The modes nearest Γ also stand for the longer waves that the mesh misses, so their shares, and those of the lowest frequencies, depend on the mesh. The four-phonon rates are sampled at random, so the lifetime and share of a mode that is scattered mostly that way can be far off.", "It would be 104% higher without four-phonon scattering, the same with one isotope of each element, and the same by relaxation times, which treat every collision as resisting the flow. The rise without four-phonon scattering is more than those collisions' share suggests, partly since it rests on modes with little other scattering, which are sampled coarsely. Tunnelling between modes gives 44% of it, or 0.51 W/(m K), which is left out of the shares of the heat above. Our own correction for the longest sound waves, which phono3py's mesh samples poorly, gives 6% of the conductivity. In grains of 100 nm, whose walls scatter every phonon, it is 1.09 W/(m K), or 95% as much. That includes 0.51 W/(m K) of tunnelling, which was calculated again with the walls' scattering added to the modes' widths. Of the heat in those grains, tunnelling aside, half is carried below 72 cm⁻¹ and nine tenths below 422, and the lowest three branches carry 52%. With tunnelling, the conductivity within such a grain is 1.20 W/(m K) along a, 0.90 along b and 1.13 along c. Tunnelling isn't calculated again for the mean values without four-phonon scattering and with one isotope of each element, but is held at 0.51 W/(m K).", "By the fitted force constants, the lowest optical mode at Γ is 66 cm⁻¹, moving the atoms mostly along b, with 78% of its kinetic energy on F and 22% on O (14% on O3); and the lowest mode of the waves that double the cell, at q = (0, 0, 1/2), is 32 cm⁻¹, moving the atoms mostly along b, with 35% of its kinetic energy on Se, 31% on Y and 29% on O (13% on O2 and 11% on O3). Under 40 cm⁻¹ the fit can be off by tens of cm⁻¹, and can hide a weak instability. A mode can be low because its atoms are heavy, so these shares needn't show which atom is held most loosely.", "At 600 K its phonons are strongly damped. Heat then also shifts their frequencies, which is left out, and can change the value by a third or more. The widths and the four-phonon share may be too high, and the conductivity too low, since the crystal has stiff bonds, with phonons up to 1017 cm⁻¹, and where such bonds swing, as in a molecular ion, this method can overstate four-phonon scattering.", "A separate calculation of its harmonic spectrum, by frozen waves, found no imaginary mode at its own wavevectors."]}, "run_times": {"this_property": ["Drawing of randomly displaced supercells: 2 s on 4 vCPUs (AMD EPYC).", "r²SCAN single point, 74 runs: from 7 s (56 atoms, 6 k-points) to 18 s (70 atoms, 9 k-points) on 16 vCPUs, summing to 13 min.", "r²SCAN single point, 30 runs: from 11 s (42 atoms, 4 k-points) to 21 s (42 atoms, 2×2×2 k-mesh) on 4 vCPUs (AMD EPYC), summing to 8.7 min.", "r²SCAN DFPT permittivity and Born charges with their ground state (14 atoms, 48 k-points, further k-points of its own for the field's response): 19 s on 16 vCPUs (AMD EPYC).", "phono3py and FourPhonon, phonon Boltzmann transport with three-phonon scattering and randomly sampled four-phonon processes, after a fit of force constants to given forces (14 atoms, 630 three-phonon q-points): 6.2 min on 16 vCPUs (Intel Xeon).", "Together these used 5.7 vCPU-hours."]}}